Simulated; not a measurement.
{"material": "amorphous Al₆₃Sr₂₁K₁₆ oxide", "nominal_atomic_percent": {"Al": 28.19, "K": 7.16, "O": 55.26, "Sr": 9.4}, "how_its_cells_were_made": "The learned potential PET-MAD-S 1.6 cooled 6 melts of about 101 atoms (starting temperature 3600 to 3900 K) at 79 to 87 K/ps, with its pressure corrected to DFT's, to 45% of their starting temperature, and then to 300 K in a few ps. VASP, in r²SCAN+rVV10 without spin, then relaxed each glass's atoms and volume at 0 K. Springs kept the hot anions from pairing. So fast a quench leaves more disorder than a real glass has, and the composition may really crystallise or unmix.", "cell": "Number 3 of 6. One cell's values scatter about the glass's.", "atoms_in_the_cell": {"Al": 29, "K": 7, "O": 56, "Sr": 9}, "structure": {"method": "A learned potential's quench, last relaxed in r²SCAN+rVV10 by our DFT code.", "cubic_cell_side_angstrom": 11.316, "positions_angstrom": {"Al": [[10.69, 4.95, 6.19], [7.64, 0.26, 1.5], [0.26, 9.47, 10.53], [3.08, 8.19, 9.83], [6.75, 1.24, 6.03], [9.35, 5.8, 1.77], [1.22, 10.76, 1.8], [8.86, 10.65, 7.4], [2.66, 2.47, 9.16], [9.62, 7.72, 6.79], [8.34, 6.28, 4.61], [4.36, 2.74, 6.6], [0.99, 5.03, 3.47], [3.32, 10.46, 5.18], [3.09, 5.22, 11.14], [2.68, 11.11, 10.55], [4.98, 0.76, 3.1], [9.55, 2.16, 6.21], [5.2, 5.57, 5.45], [7.35, 8.37, 8.77], [2.76, 8.29, 3.45], [9.03, 2.94, 0.34], [8.77, 8.59, 11.19], [6.33, 10.25, 4.94], [3.73, 3.39, 3.51], [10.67, 2.41, 8.7], [3.8, 6.03, 2.68], [10.23, 1.3, 2.98], [4.51, 8.3, 6.95]], "K": [[6.42, 5.92, 0.41], [9.48, 0.19, 10.4], [7.58, 3.4, 3.48], [0.07, 10.01, 4.65], [3.46, 5.41, 8.15], [10.61, 6.07, 9.76], [1.79, 6.8, 6.11]], "O": [[0.92, 2.34, 9.4], [7.33, 7.92, 10.47], [6.11, 0.71, 4.48], [4.26, 6.85, 6.08], [8.32, 7.24, 7.85], [6.69, 9.31, 3.59], [8.8, 0.3, 2.82], [6.82, 6.04, 5.38], [4.68, 2.38, 2.49], [9.17, 4.91, 5.38], [4.49, 4.98, 3.93], [4.07, 5.06, 1.28], [8.04, 9.98, 0.78], [9.82, 0.96, 7.61], [3.79, 2.49, 4.98], [7.87, 2.53, 6.15], [11.26, 10.04, 0.81], [3.8, 10.9, 3.58], [10.5, 3.4, 7.18], [3.1, 8.47, 8.04], [10.83, 6.44, 7.11], [0.49, 0.53, 2.96], [2.12, 6.48, 3.29], [3.59, 1.03, 9.69], [10.08, 9.45, 6.96], [4.87, 9.86, 6.0], [0.74, 4.69, 5.17], [9.28, 7.7, 5.05], [5.88, 0.2, 1.67], [8.69, 4.61, 0.68], [7.69, 1.76, 0.5], [10.19, 2.39, 1.58], [10.91, 5.48, 2.54], [2.04, 3.66, 3.04], [3.74, 6.66, 10.35], [5.47, 1.48, 7.16], [1.7, 9.19, 2.46], [10.01, 8.94, 10.0], [5.75, 8.4, 8.13], [2.18, 0.04, 6.11], [7.79, 10.14, 8.69], [9.54, 7.41, 0.98], [3.79, 9.7, 10.53], [2.9, 2.92, 7.51], [8.1, 6.16, 2.91], [10.27, 1.86, 4.68], [7.59, 10.95, 6.15], [1.16, 10.75, 9.71], [3.4, 3.67, 10.28], [1.37, 8.13, 10.28], [2.5, 8.89, 5.05], [9.58, 2.83, 9.97], [4.23, 7.71, 2.66], [2.32, 0.42, 0.81], [5.25, 4.26, 6.64], [1.39, 5.21, 0.16]], "Sr": [[1.16, 9.85, 7.56], [5.49, 9.19, 1.28], [0.75, 7.28, 1.2], [5.08, 2.18, 0.2], [1.14, 2.84, 0.79], [7.57, 4.79, 7.28], [1.43, 2.17, 5.31], [8.87, 9.0, 2.97], [5.28, 10.8, 8.54]]}}, "density": {"method": "The volume that VASP's r²SCAN+rVV10 gave after the learned potential's quench.", "known_error": "It was 4% from the measured density (root mean square) in 45 oxide glasses and dense films.", "g_per_cm3": 3.14}, "thermal_conductivity": {"method": "Calculated by the harmonic theory of Allen and Feldman, in r²SCAN+rVV10 without spin, by our plane-wave PAW DFT code. That relaxed the cell's atoms again at its volume, to 0.003 eV/Å, and found its force constants by perturbation theory, at 500 eV and Γ. They were interpolated to 4×4×4 wavevectors, with the long-ranged forces of the Born charges. A mode's diffusivity sums its couplings to the others by the heat flux, and we gave that sum's delta function a Gaussian's standard deviation of 1.2 meV, which is four spacings of the lower half of the modes. The modes have Bose–Einstein statistics, and the structure is frozen at every temperature. Anharmonicity, the long free paths of sound waves, any electrons' heat and a film's interfaces are left out.", "known_error": "It usually reads low, and it failed its check on films. For about 55 bulk oxide glasses at room temperature, it gave a median 0.8 of the measured value, and 0.65 to 1.1 for eight in ten. About a quarter of those were measured as diffusivities, which we multiplied by our own heat capacities. For 19 oxide and nitride films the median was 0.8 too, but that range was 0.5 to 1.6, and it predicted the changes between one laboratory's films no better than assuming none. In–Zn and In–Ga–Zn oxides read 0.45 to 0.75, and no oxide of Hf or Zr could be checked. Other temperatures are nearly unchecked, and the cold values can be much lower still, as Si₃N₄'s was at 100 K.", "at_300_k_w_per_m_k": 0.851, "along_x_y_and_z_at_300_k_w_per_m_k": [0.759, 0.948, 0.846], "by_temperature_w_per_m_k": {"100 K": 0.417, "150 K": 0.59, "200 K": 0.709, "250 K": 0.792, "300 K": 0.851, "400 K": 0.926, "500 K": 0.969, "600 K": 0.996}}, "dielectric_response": {"method": "Perturbation theory in r²SCAN+rVV10 by our DFT code, on a shifted 2×2×2 mesh, with the ions' part from the harmonic modes at Γ. One soft mode can dominate that part in a cell.", "known_error": "These weren't themselves checked against measurements. In 356 oxide cells both constants were a median 2% above those of a method in VASP, whose static constant erred by about 25% against measured oxides. That one was 1.6 to 1.8 times too high for five of nine films with much La or Zr, and only 0.4 to 0.6 of the four highest measured constants, those of Nb₂O₅, SrTa₂O₆, LaLuO₃ and a bismuth borate.", "electronic_dielectric_constant": 2.67, "static_dielectric_constant": 8.54, "mean_born_charges_e": {"Al": 2.49, "K": 1.16, "O": -1.82, "Sr": 2.38}}, "run_times": ["r²SCAN+rVV10 relaxation, perturbation theory with a field and Allen–Feldman sums in our DFT code (101 atoms): 484 s on 16 vCPUs (AMD EPYC)."]}